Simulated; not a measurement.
{"formula": "C6H8CuN10O2", "space_group": "P2_1/c", "property": "band gap", "method": {"name": "HSE06, without phonons or spin–orbit coupling", "program": "dft", "known_error": "In our tests on nine magnetic oxides of copper, HSE06's gap was always wider than the measured one, by 1.4 eV on average."}, "notes": ["The least direct gap is taken within one spin.", "Excitations within a partly filled d shell can absorb light far below this gap.", "Coordinates of k are in the reciprocal axes of the conventional cell.", "The remaining notes are on the crystal's structure and ground state.", "r²SCAN binds monovalent Cu in oxides too weakly against divalent Cu and the metal, by about 0.1 eV for each Cu atom in our test against measurement. So it makes Cu₂O unstable against CuO and Cu, though the real one is stable.", "r²SCAN+rVV10 can choose the wrong magnetic order, or give one to a crystal that really has none."], "caution": "The crystal's structure or ground state is in some doubt; see the notes after the results.", "values": {"band_gap_eV": 4.04, "gap_type": "between opposite spins", "valence_top_at": "Γ", "conduction_bottom_at": "zone-boundary point k = (0.5, 0, 0)", "least_direct_gap_eV": 4.12, "least_direct_gap_at": "zone-boundary point k = (0.5, 0, 0)", "sizes_of_the_largest_moments_within_atomic_spheres_μB": {"Cu": 0.76}}, "structure": {"cell": {"a": 6.991, "b": 8.934, "c": 9.418, "beta": 123.29}, "sites": [["Cu", "2a", 0, 0, 0], ["C", "4e", 0.2942, 0.1948, 0.9506], ["C", "4e", 0.2837, 0.5186, 0.1333], ["C", "4e", 0.4958, 0.0396, 0.2008], ["O", "4e", 0.3317, 0.5462, 0.657], ["N", "4e", 0.0523, 0.7197, 0.7571], ["N", "4e", 0.0767, 0.1911, 0.2205], ["N", "4e", 0.0822, 0.1455, 0.8897], ["N", "4e", 0.2968, 0.204, 0.3485], ["N", "4e", 0.4871, 0.1529, 0.1028], ["H", "4e", 0.1605, 0.6054, 0.1094], ["H", "4e", 0.2141, 0.0912, 0.6312], ["H", "4e", 0.3187, 0.5212, 0.0339], ["H", "4e", 0.3675, 0.7159, 0.3546]], "relaxed_in": "r²SCAN+rVV10", "starting_structure": "a measured one from the Crystallography Open Database"}, "ground_state": {"method": "r²SCAN+rVV10", "program": "dft", "energy_above_hull_meV_per_atom": 230, "band_gap_eV": 1.59, "magnetic_order": "ferromagnetic", "kind_of_order_is_decided_in_this_method": false}, "notes_on_the_results": {"notes": ["The valence top is in the majority spin, and the conduction bottom in the other.", "The remaining notes are on the crystal's structure and ground state.", "The magnetic order is undecided, since the lowest states are too close to rank with confidence."]}, "run_times": {"this_property": ["HSE06 single point with band energies (54 atoms, 20 k-points, bands at 6 k-points, spin-polarised): 78 s on 16 vCPUs (AMD EPYC)."]}}